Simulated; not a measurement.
{"formula": "CrRu4Ga3", "space_group": "I4/mmm", "property": "Bader charges", "method": {"name": "r²SCAN, with Bader's analysis of the density", "program": "our DFT code", "known_error": "In our tests on over 100 crystals, our DFT code's and VASP's mean charges of an element differed by 0.01 e in the median, and by about 0.3 e at most, in perchlorates, where our DFT code's match a calculation with all the electrons."}, "notes": ["A Bader charge is not an oxidation state: in a salt it's usually smaller, and in an alloy it also counts how the atoms share the space.", "Our own script averages the atoms' charges, and gives any maximum of the density on a bond between two like atoms of a non-metal or metalloid to those atoms.", "Electrons between the atoms, as in an electride, count as an atom's unless the density has a maximum there.", "The remaining notes are on the crystal's structure and ground state.", "r²SCAN puts the magnetic metals Cr, Fe and Co too low in energy beside many of their compounds, so one that has been made can seem unstable, most of all where that element is among its competing phases.", "r²SCAN can give a metal moments that are too large, or that the real one lacks, and can choose the wrong order."], "structure": {"cell": {"a": 4.243, "c": 11.956}, "sites": [["Cr", "2a", 0, 0, 0], ["Ru", "8g", 0, 0.5, 0.1268], ["Ga", "2b", 0, 0, 0.5], ["Ga", "4e", 0, 0, 0.249]], "relaxed_in": "r²SCAN", "starting_structure": "a calculated one from the Alexandria database"}, "values": {"mean_charges_e": {"Cr": 0.95, "Ru": -0.6, "Ga": 0.49}, "mean_basin_volumes_Å3": {"Cr": 9.6, "Ru": 16.3, "Ga": 10.9}}, "ground_state": {"method": "r²SCAN", "program": "our DFT code", "energy_above_hull_meV_per_atom": 2, "magnetic_order": "ferromagnetic"}, "run_times": {"this_property": ["Our DFT code, r²SCAN single point with Bader charges (8 atoms, 1,024 k-points, spin-polarised): 70 s on 4 vCPUs (AMD EPYC)."]}}